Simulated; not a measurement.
{"formula": "Ti8FeNi3", "space_group": "P4/mmm", "property": "orbital make-up of the electronic states", "method": {"name": "r²SCAN, with Löwdin's projections of the states", "program": "our DFT code", "known_error": "In our tests on 61 crystals, our DFT code and VASP agreed within 0.05 eV on a centre and 1 point on a share nine times in ten, but another choice of orbitals often changes a share by 10 to 60% of itself, and typically moves a centre by 0.1 eV, or by 0.3 for an early metal's d and 0.7 for a metal's p."}, "notes": ["Our DFT code projects the states on free atoms' orbitals, made orthogonal by Löwdin's method, and our own script averages over energy, so counts and shares are approximate.", "A shell's centre is the mean energy of the middle 80% of its filled states, over all its element's atoms, and its marks are the means around their 10% and 90% points. Its count includes its share of the bonds, so a formally empty shell has one too.", "Energies are from the Fermi level, and states are counted down to −12 eV, or −17 for Ti 3d. A shell may have gaps between its marks, so its centre is a mean and needn't be a level. Weight in a distant band can pull a mark far out, and the centre too.", "Densities of states are of both spins, and are converged to about 5%, except beside narrow peaks and in dips. Those at the Fermi level are averaged over about 0.1 eV, so beside a steep edge they take in its tail.", "The rest of the states lies in shells that aren't named, such as most elements' outer s, or in no orbital, as between the atoms. Most metals' empty p shells aren't projected on, so their neighbours' counts and shares take in part of that weight.", "The remaining notes are on the crystal's structure and ground state.", "r²SCAN puts the magnetic metals Cr, Fe and Co too low in energy beside many of their compounds, so one that has been made can seem unstable, most of all where that element is among its competing phases."], "values": {"filled_shells": {"Ti 3d": {"electrons_per_atom": 3.0, "centre_eV": -1.56, "lower_mark_eV": -3.4, "upper_mark_eV": -0.3}, "Fe 3d": {"electrons_per_atom": 7.0, "centre_eV": -1.8, "lower_mark_eV": -2.9, "upper_mark_eV": -0.8}, "Ni 3d": {"electrons_per_atom": 8.8, "centre_eV": -2.51, "lower_mark_eV": -3.4, "upper_mark_eV": -1.2}}, "states_at_the_fermi_level_per_eV_per_atom": 0.76, "mean_states_per_eV_per_atom_in_ranges_from_the_fermi_level": {"−1.5 to 0 eV": 1.15, "−0.3 to 0 eV": 0.86, "0 to 0.3 eV": 0.77, "0 to 1.5 eV": 1.14}, "shares_at_the_fermi_level_percent": {"Ti 3d": 62, "Ni 3d": 15, "Fe 3d": 6, "the rest": 17}, "states_at_the_fermi_level_per_eV_per_atom_of_its_element": {"Ti 3d": 0.71, "Fe 3d": 0.52, "Ni 3d": 0.46}}, "structure": {"cell": {"a": 2.983, "c": 19.328}, "sites": [["Ti", "2g", 0, 0, 0.1698], ["Ti", "2g", 0, 0, 0.3275], ["Ti", "2h", 0.5, 0.5, 0.0753], ["Ti", "2h", 0.5, 0.5, 0.421], ["Fe", "1a", 0, 0, 0], ["Ni", "1b", 0, 0, 0.5], ["Ni", "2h", 0.5, 0.5, 0.2487]], "relaxed_in": "r²SCAN", "starting_structure": "a guess, made by putting other elements into another crystal's structure, and relaxing or resizing it with learned potentials"}, "ground_state": {"method": "r²SCAN", "program": "our DFT code", "energy_above_hull_meV_per_atom": 19, "magnetic_order": "none"}, "notes_on_the_results": {"notes": ["Within 1.5 eV of the Fermi level the density of states, per eV and atom and averaged over about 0.1 eV, is highest (1.86) at −0.60 eV. It stays above half of that from −1.08 to −0.23 eV. Within 1.5 eV of the Fermi level it is lowest (0.63) at +0.45 eV."]}, "run_times": {"this_property": ["Our DFT code, r²SCAN single point with density of states (12 atoms, 432 k-points, 1,936-point k-mesh for the density of states): 29 s on 16 vCPUs (AMD EPYC)."]}}